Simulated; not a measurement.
{"formula": "RbK5O3", "space_group": "C2/m", "property": "orbital make-up of the electronic states", "method": {"name": "r²SCAN+rVV10, with Löwdin's projections of the states", "program": "our DFT code", "known_error": "In our tests on 61 crystals, our DFT code and VASP agreed within 0.05 eV on a centre and 1 point on a share nine times in ten, but another choice of orbitals often changes a share by 10 to 60% of itself, and typically moves a centre by 0.1 eV, or by 0.3 for an early metal's d and 0.7 for a metal's p."}, "notes": ["Our DFT code projects the states on free atoms' orbitals, made orthogonal by Löwdin's method, and our own script averages over energy, so counts and shares are approximate.", "A shell's centre is the mean energy of the middle 80% of its filled states, over all its element's atoms, and its marks are the means around their 10% and 90% points. Its count includes its share of the bonds, so a formally empty shell has one too.", "What a shell has below the lowest energy that is counted, as in the 2s bands of N, O and F, is left out, so its count can be short.", "Energies are from the valence-band top, and states are counted down to −12 eV, or −17 for Rb 4p and K 3p. A shell may have gaps between its marks, so its centre is a mean and needn't be a level. Weight in a distant band can pull a mark far out, and the centre too.", "The shares of the highest filled and the lowest empty state are means over any states that are degenerate with them. Those within 0.3 eV can differ, since a flatter band nearby can outweigh that state.", "These states are calculated without spin–orbit coupling, which would split Rb 4p."], "caution": "Some of these results are doubtful; see the notes after them.", "structure": {"cell": {"a": 12.072, "b": 8.429, "c": 9.663, "beta": 109.56}, "sites": [["Rb", "4i", 0.2339, 0, 0.0435], ["K", "4g", 0, 0.3104, 0], ["K", "4i", 0.097, 0, 0.2905], ["K", "4i", 0.4461, 0, 0.6284], ["K", "8j", 0.175, 0.187, 0.6521], ["O", "2a", 0, 0, 0], ["O", "2c", 0, 0, 0.5], ["O", "4i", 0.3268, 0, 0.3479], ["O", "4i", 0.34, 0, 0.8262]], "relaxed_in": "r²SCAN+rVV10", "starting_structure": "a calculated one from the Alexandria database"}, "values": {"filled_shells": {"Rb 4p": {"electrons_per_atom": 6.0, "centre_eV": -11.04, "lower_mark_eV": -11.4, "upper_mark_eV": -10.8}, "K 3p": {"electrons_per_atom": 6.0, "centre_eV": -13.47, "lower_mark_eV": -13.9, "upper_mark_eV": -13.0}, "O 2p": {"electrons_per_atom": 5.4, "centre_eV": -0.41, "lower_mark_eV": -0.8, "upper_mark_eV": -0.1}}, "shares_within_0.3_eV_of_the_valence_band_top_percent": {"O 2p": 93, "the rest": 7}, "shares_within_0.3_eV_of_the_conduction_band_bottom_percent": {"O 2p": 6, "the rest": 94}, "shares_of_the_highest_filled_state_percent": {"O 2p": 93, "the rest": 7}, "shares_of_the_lowest_empty_state_percent": {"the rest": 100}}, "ground_state": {"method": "r²SCAN+rVV10", "program": "our DFT code", "energy_above_hull_meV_per_atom": 91, "magnetic_order": "none"}, "notes_on_the_results": {"notes": ["The highest energy at which Rb 4p holds most of the states is −10.72 eV, and the next band begins 9.85 eV above that. The highest energy at which K 3p holds most of the states is −12.87 eV, and the next band begins 1.35 eV above that.", "The rest of the states lies in shells that aren't named, such as most elements' outer s, or in no orbital, as between the atoms. At the conduction-band bottom it is so large that the named shells are a poor description. Most metals' empty p shells aren't projected on, so their neighbours' counts and shares take in part of that weight.", "The remaining notes are on the crystal's structure and ground state.", "At its size, the gap in r²SCAN+rVV10 is typically 20 to 40% too narrow, by our tests, and can be under half the real one."]}, "run_times": {"this_property": ["Our DFT code, r²SCAN+rVV10 single point with density of states (18 atoms, 100 k-points, 384-point k-mesh for the density of states): 27 s on 16 vCPUs (AMD EPYC)."]}}